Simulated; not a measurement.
{"formula": "SrCaLa2Co", "space_group": "P4/mmm", "property": "plasma frequency and Fermi velocity", "method": {"name": "r²SCAN", "program": "The DFT code and BoltzTraP2 26.3.1", "known_error": "In our tests on 28 metals, its plasma frequencies missed the measured ones by 13% in the median and were mostly too high, most of all in the magnets Fe and FeSn, at 1.7 and 2.6 times the measured."}, "notes": ["BoltzTraP2 interpolated the bands from 720 irreducible k-points. The sums over the Fermi surface are at 300 K, without spin–orbit coupling. The plasma frequency is Drude's, unscreened. All electrons are taken to have one mean free path λ, which isn't calculated. Correlations that make electrons heavier are left out.", "The remaining notes are on the crystal's structure and ground state.", "r²SCAN puts the magnetic metals Cr, Fe and Co too low in energy beside many of their compounds, so one that has been made can seem unstable, most of all where that element is among its competing phases."], "structure": {"cell": {"a": 5.383, "c": 6.254}, "sites": [["Sr", "1a", 0, 0, 0], ["Ca", "1c", 0.5, 0.5, 0], ["La", "2e", 0, 0.5, 0.5], ["Co", "1b", 0, 0, 0.5]], "relaxed_in": "r²SCAN", "starting_structure": "a calculated one from the Alexandria database"}, "values": {"plasma_frequency_eV": 2.74, "rms_fermi_velocity_1e5_m_per_s": 3.28, "resistivity_times_mean_free_path_1e-16_ohm_m2": 23.2, "lowest_plasma_frequency_eV": 2.7, "highest_plasma_frequency_eV": 2.75, "resistivity_times_mean_free_path_along_best_axis_1e-16_ohm_m2": 22.9, "resistivity_times_mean_free_path_along_worst_axis_1e-16_ohm_m2": 23.9}, "ground_state": {"method": "r²SCAN", "program": "dft", "energy_above_hull_meV_per_atom": 124, "magnetic_order": "none"}, "notes_on_the_results": {"notes": ["The plasma frequency is 2.75 eV in the ab plane and 2.70 along c, with a root mean square of 2.74. On their own k-mesh, these sums have 0.97 states per eV and atom at the Fermi level.", "The resistivity times λ is 22.9 × 10⁻¹⁶ Ω m² in the ab plane and 23.9 along c, with a harmonic mean of 23.2."]}, "run_times": {"this_property": ["r²SCAN single point with band energies, 2 runs (5 atoms, 250 k-points): 19 s (bands at 50 k-points) and 23 s (bands at 120 k-points) on 4 vCPUs (Intel Xeon).", "r²SCAN single point with band energies, 5 runs (5 atoms, 250 k-points): from 8 s (bands at 292 k-points) to 13 s (bands at 720 k-points) on 16 vCPUs, summing to 50 s.", "BoltzTraP2, band interpolation and Boltzmann transport, 4 runs (5 atoms): from 2 s (5 bands, 50 irreducible k-points) to 6 s (6 bands, 720 irreducible k-points) on 4 vCPUs (AMD EPYC), summing to 15 s.", "Together these used 17 vCPU-minutes."]}}